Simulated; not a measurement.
{"formula": "Li3YbSb2", "space_group": "P-3m1", "property": "magnetic ground state among collinear orders", "method": {"name": "r²SCAN", "program": "dft", "known_error": "On compounds of Ce, Yb and the actinides in our tests, it told rightly whether a magnet has a net moment or is an antiferromagnet in 29 of 41, and gave moments to 30 of 43 that have no magnetic order. Its competing phases and elements may have used any of our builds. Put on one zero, their energies agreed within 0.13 meV per atom in nine of ten, but about one magnetic run in fifty ended in another state."}, "notes": ["The moments are spins alone, and a site's is that within a sphere whose radius is about 0.4 of its atom's shortest bond.", "The values with spin–orbit coupling rest on a further run, with no atom moved and the spins started along c. All the others leave it out.", "r²SCAN binds trivalent Yb too weakly, by about 0.6 eV for each Yb atom beyond its usual error, and divalent YbCl₂ by 0.4, in our tests against measurement. It also puts Yb's filled 4f levels too high, which narrows the gap of a compound of divalent Yb or closes it.", "r²SCAN can give a metal moments that are too large, or that the real one lacks, and can choose the wrong order."], "caution": "Some of these results are doubtful; see the notes after them.", "values": {"magnetic_order": "antiferromagnetic", "kind_of_order_is_decided_in_this_method": false, "net_moment_μB_per_formula_unit": 0.0, "site_moments_μB": {"Yb": [0.4, -0.4]}, "with_spin_orbit": {"sizes_of_spin_moments_μB": {"Yb": 0.3}}, "without_it_on_the_same_k_points": {"sizes_of_spin_moments_μB": {"Yb": 0.41}}, "list_of_orders": [{"order": "the ground state's order (spins opposed in 2/3 of the Yb–Yb pairs at 4.57 Å and none at 7.08 Å)", "energy_meV_per_magnetic_atom": -6.6}, {"order": "spins opposed in 2/3 of the Yb–Yb pairs at 4.57 Å and all at 7.08 Å", "energy_meV_per_magnetic_atom": -5.8}, {"order": "parallel spins", "energy_meV_per_magnetic_atom": 0}, {"order": "spins opposed in none of the Yb–Yb pairs at 4.57 Å and all at 7.08 Å", "energy_meV_per_magnetic_atom": 0.5}]}, "structure": {"cell": {"a": 4.574, "c": 7.078}, "sites": [["Li", "1a", 0, 0, 0], ["Li", "2d", "1/3", "2/3", 0.1549], ["Yb", "1b", 0, 0, 0.5], ["Sb", "2d", "1/3", "2/3", 0.7473]], "relaxed_in": "r²SCAN", "starting_structure": "a calculated one from the Alexandria database"}, "ground_state": {"method": "r²SCAN", "program": "dft", "energy_above_hull_meV_per_atom": 0}, "notes_on_the_results": {"notes": ["By their coarse meshes of k-points, the list's energies can be several meV off.", "The magnetic order is undecided, since the lowest states are too close to rank with confidence. One of them has a net moment of 0.4 μB per formula unit, and the values are for another. Spins are opposed in 2/3 of the Yb–Yb pairs at 4.57 Å. The spins form alternating (100) layers, 4.0 Å apart.", "This is the lowest state found from five collinear starts. The list's distances and energies, per Yb, are from rougher runs with fewer k-points, on the structure relaxed from parallel spins. With the full k-points, and relaxed only where that promised a gain, this state lies 2.9 meV per Yb below parallel spins. Relaxing this order promised next to no gain, so its structure is the one to which the parallel start relaxed. The list leaves out the state without moments, which lies at +34.", "Spin–orbit coupling takes the ground state's density of states at the Fermi level from 0.73 to 0.90 per eV per atom. So large a change may come from a sharp peak, and is then unreliable."]}}